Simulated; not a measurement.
{"property": "capture of carriers at a defect's level", "host": "α-quartz SiO₂", "formula": "SiO2", "space_group": "P3_221", "defect": "C on a site of O next to Ga on a site of Si", "symbol": "C_O–Ga_Si", "level": "(+2/+1)", "method": "Every value is calculated by DFT, and not measured, in our plane-wave PAW DFT code. Each is under its method's name: the screened hybrid HSE06; DD-r²SCAN, which is r²SCAN with a share of 1/ε∞ = 0.417 of unscreened exact exchange; the middle-range hybrid HISS; or plain r²SCAN, whose gap is too narrow. The cell has 144 sites, on r²SCAN's lattice, with one mean-value k-point and smooth cutoffs centred on 510 eV (HSE06 and HISS) and 540 eV (DD-r²SCAN and r²SCAN). Each charge's start came from a search of many sites, shapes and spins in r²SCAN and HSE06, on an earlier build. HSE06 relaxed those starts. To find two states that a downhill path joins, one charge's structure is then given the other charge and relaxed. Each method relaxed both states at those spins, and followed each along the line through the minima, with closed shells kept unpolarised. Lower electronic states were searched for at both minima's structures, and not at the other points. The points take a looser SCF tolerance than the default, which moved a test's energy by under 0.2 meV. Where the carrier leaves its orbital on the defect, the difference of the two curves is extended as a straight line. Levels have Kumagai and Oba's correction (Phys. Rev. B 89, 195205), and count from that method's own band edges. The ions beyond the cell are added, as a second vibration that a point charge displaces, to the relaxation energies, Huang–Rhys factors, light, barriers and cross-sections. Cross-sections follow Alkauskas, Yan and Van de Walle (Phys. Rev. B 90, 075202), on each method's anharmonic curves. All take HSE06's electron–phonon coupling with the bands within 26 meV of the edge, uncorrected for the cell's charge, and a point charge's Sommerfeld factor at HSE06's harmonic mean mass. That analysis is by our own code. There is no spin–orbit coupling, dispersion term, vibrational entropy or narrowing of the gap by vibrations.", "lab_check": {"result": "This kind missed most of the marks that were set before it was compared with measurements. Only its levels passed. The figures are HSE06's, mostly for Si, Ge and GaN, and no gate oxide or silicon nitride was checked.", "levels": "Passed in HSE06 and DD-r²SCAN, and missed in the other two. 55 of 57 were found, and missed by 0.13 eV on average (10% of the gap), and by up to 0.67. DD-r²SCAN's missed by 0.13, HISS's by 0.18 and r²SCAN's by 0.28. Differences within a host missed by 0.14 eV, which is 90% of their mean size, though those over 0.2 eV had the right sign in 93% of pairs. The only three in oxides (Ga₂O₃ and ZnO) were all about 0.4 eV too shallow (34 to 71% of their depth). HSE06's gaps of GaN and AlN are 8% too narrow, and the other hybrids' 5 to 16% too wide. Oxides' gaps may be further off.", "relaxation_energies": "Missed. 20 were too large by 0.17 eV on average (53% of the measured mean), as an offset and not a factor, and the other hybrids' were larger still. In GaN about 0.07 eV of that comes from how the measured ones are defined. Changes within a host were good to 28%, and those over 0.1 eV had the right sign in 96% of pairs. Ten phonon energies were 37% too low, largely as they leave out the ions beyond the cell.", "light": "Missed. All 16 energies were too low, by 0.45 eV on average (17%; DD-r²SCAN's missed by 12% and HISS's by 11%) and by up to 1.3 in ZnO, though changes over 0.2 eV within a host all had the right sign. Ten widths in GaN were within 11% on average, but their order was unreliable.", "cross_sections": "Missed badly. 30 of 44 got a value. The 16 that release under three times their relaxation energy were off by a median factor of 10, and by up to 10⁵. The other 14 were off by a median factor of about 6,000, and by up to 10¹⁰ or more, nearly all too low, as were all 7 at attractive centres.", "barriers": "Missed. The cross-sections' own had a value for only 11, which missed by 0.02 eV on average, or as much as their size. Of the 16 classical barriers on the curves, 8 were under 0.1 eV, and the rest were 0.12 to 2.3 eV. So a high barrier or a small cross-section here doesn't show that the real capture is slow."}, "known_error": "A random sample, of 69 levels of 25 defects, was repeated in HSE06 in a cell about twice as large, at one k-point. In gaps over 2 eV the levels moved by 0.3% of the gap on average, the relaxation energies by 1.5% of their mean and the barriers by 5% of theirs. In narrower gaps those were 1.3%, 7% and 27%, the last mostly in a few cases. Cross-sections typically moved under twofold, but at worst by over 10⁵ (in Ge). By the later, fuller set of those repeats, about one in nine distances between the minima, and one in seven Huang–Rhys factors, moved by 10% or more. Searching 26 crossings in all coordinates changed their barriers by about 20% of their mean, and lowered 5 by over 0.1 eV. In a small cell, VASP's HSE06 repeated 172 sums of the two relaxation energies to 0.3% of their mean in the wider gaps, and to 0.5% in the narrower. In one more it ended in another electronic state, and was 55% higher. A barrier that rests on an extended curve is rough. Searching 61 defects again, with three times the random moves, found a lower state at 7 of their 183 stable charges (4%).", "definitions": "Q is the mass-weighted distance along the straight line from the higher charge's minimum (x = 0) to the lower's (x = 1). A charge's relaxation energy is its energy at the other's structure above its own minimum. Its phonon energy is from the cell's curvature along Q about that minimum, and its Huang–Rhys factor counts the phonons in its relaxation. A barrier on the curves is the least classical energy at which the two states meet, with the carrier at its band's edge. Tunnelling or a crossing off the line can make a real activation energy far lower, and a repulsive centre's field adds to it. Marcus's is (released − λ)²/4λ, for the mean relaxation energy λ, where the two are within twofold. A capture is inverted if it releases more than the final charge's relaxation energy. Light's energies are vertical ones, between the level and that band's edge. They're given where they lie in the gap and both charges keep the carrier on the defect, and don't show that it glows. A width is at half height, for a Gaussian. It takes one vibration along the line for all those in the cell, and so is narrower than they would give wherever soft and stiff ones both take part. A cross-section is for direct capture by many phonons alone, into one final structure, and is the coefficient over √(3kT/m), with the density-of-states mass. It leaves out capture through excited or hydrogen-like states, other vibrations, Auger capture and light, so a real one can be far larger. The carrier is taken to be in its band, though many oxides trap holes by themselves. A host's atom between the sites, with an empty site beside it, has sometimes just swung aside by about 1 Å, with its bonds whole. A small v is a vacancy.", "notes_with_values_in_HSE06_unless_they_name_another_method": ["Some of these results are doubtful; see the notes after them."], "band_gap_eV": {"HSE06": 7.82, "DD-r²SCAN": 10.58, "HISS": 8.97, "r²SCAN": 6.61}, "level_above_valence_band_eV": {"HSE06": 1.71, "DD-r²SCAN": 3.4, "HISS": 2.34, "r²SCAN": 0.93}, "distance_between_the_minima_u½Å": {"HSE06": 7.64, "DD-r²SCAN": 7.94, "HISS": 7.89, "r²SCAN": 7.51}, "longest_move_of_an_atom_Å": {"HSE06": 1.04, "DD-r²SCAN": 1.08, "HISS": 1.06, "r²SCAN": 1.03}, "part_of_each_relaxation_energy_from_ions_beyond_the_cell_eV": 0.33, "states": [{"charge": 2, "net_spin_μB": 1, "structure_in_HSE06": "One Si lies between the sites, with 4 O at 1.58 to 1.78 Å. One C lies 0.78 Å from a 4-fold site of Si, with 2 O at 1.27 Å and 1 Ga at 2.06 Å. One Ga lies between the sites, with 1 O at 1.79 Å and 1 C at 2.06 Å. A 2-fold site of O is empty, 3.06 Å from the Si, 1.91 Å from the C and 1.01 Å from the Ga. A 4-fold site of Si is empty, 1.45 Å from the Si, 3.46 Å from the C and 1.96 Å from the Ga. The two empty sites are 1.62 Å apart.", "relaxation_is_a_rough_one_from_an_extended_curve_in": "r²SCAN", "relaxation_energy_eV": {"HSE06": 1.97, "DD-r²SCAN": 2.39, "HISS": 2.27, "r²SCAN": 1.72}, "phonon_energy_meV": {"HSE06": 53, "DD-r²SCAN": 56, "HISS": 54, "r²SCAN": 52}, "Huang_Rhys_factor": {"HSE06": 33.0, "DD-r²SCAN": 40.0, "HISS": 38.0, "r²SCAN": 29.0}}, {"charge": 1, "net_spin_μB": 0, "structure_in_HSE06": "One C lies 0.89 Å from a 4-fold site of Si, with 2 O at 1.27 Å and 1 Ga at 1.96 Å. One Ga lies 0.95 Å from a 2-fold site of O, with 1 O at 1.77 Å, 1 C at 1.96 Å and 1 Si at 2.30 Å. Those two atoms are 1.97 Å apart.", "relaxation_energy_eV": {"HSE06": 2.63, "DD-r²SCAN": 2.72, "HISS": 2.75, "r²SCAN": 2.55}, "phonon_energy_meV": {"HSE06": 45, "DD-r²SCAN": 45, "HISS": 45, "r²SCAN": 45}, "Huang_Rhys_factor": {"HSE06": 54.0, "DD-r²SCAN": 55.0, "HISS": 56.0, "r²SCAN": 52.0}}], "electron_capture": {"reaction": "C_O–Ga_Si(+2) + e⁻ → C_O–Ga_Si(+1)", "centre": "attractive", "energy_released_eV": {"HSE06": 6.11, "DD-r²SCAN": 7.18, "HISS": 6.63, "r²SCAN": 5.68}, "barrier_on_the_curves_eV": {"HSE06": "over 2.5", "DD-r²SCAN": "not found, as the level stops moving", "HISS": "over 2.5", "r²SCAN": "over 2.5"}, "Marcus's_barrier_eV": {"HSE06": 1.58, "DD-r²SCAN": 2.1, "HISS": 1.69, "r²SCAN": 1.47}, "emitted_light_eV": {"HSE06": 3.48, "DD-r²SCAN": 4.47, "HISS": 3.88, "r²SCAN": 3.13}, "its_width_at_0_K_eV": {"HSE06": 0.49, "DD-r²SCAN": 0.49, "HISS": 0.49, "r²SCAN": 0.49}, "absorbed_light_that_frees_the_carrier_eV": {"DD-r²SCAN": 9.57, "HISS": 8.91}, "doubts_on_the_cross_section": "An attractive centre often captures much faster through its hydrogen-like states.", "direct_multiphonon_cross_section_at_300_K_cm²": {"HSE06": "under 1e-24", "HISS": "under 1e-24", "r²SCAN": "under 1e-24"}, "in_HSE06": {"coupling_eV_per_u½Å": 0.054, "coupling_taken_at": "C_O–Ga_Si(+1)", "Sommerfeld_factor_at_300_K": 51.0}}, "hole_capture": {"reaction": "C_O–Ga_Si(+1) + h⁺ → C_O–Ga_Si(+2)", "centre": "repulsive", "energy_released_eV": {"HSE06": 1.71, "DD-r²SCAN": 3.4, "HISS": 2.34, "r²SCAN": 0.93}, "barrier_on_the_curves_eV": {"HSE06": 0.03, "HISS": 0.0}, "Marcus's_barrier_eV": {"HSE06": 0.04, "DD-r²SCAN": 0.07, "HISS": 0.0, "r²SCAN": 0.17}, "emitted_light_eV": {"DD-r²SCAN": 1.01, "HISS": 0.07}, "its_width_at_0_K_eV": {"DD-r²SCAN": 0.56}, "absorbed_light_that_frees_the_carrier_eV": {"HSE06": 4.34, "DD-r²SCAN": 6.12, "HISS": 5.09, "r²SCAN": 3.48}, "no_cross_section": "No usable electron–phonon coupling was obtained."}, "agreement_between_methods": {"the_level_lies": {"in the gap's lower half": "HSE06, DD-r²SCAN, HISS and r²SCAN"}, "the_lower_barrier_on_the_curves_is": {"the hole's": "HSE06, HISS and r²SCAN"}, "the_electron's_capture_is": {"inverted": "HSE06, DD-r²SCAN, HISS and r²SCAN"}, "the_hole's_capture_is": {"not inverted": "HSE06 and r²SCAN", "inverted": "DD-r²SCAN and HISS"}, "range_of_λ_among_the_hybrids_as_percent_of_its_mean": 10}, "atoms_in_HSE06": {"orbital_that_takes_the_carrier": "By Löwdin's projections at x = 0.44 and one k-point, which can make like atoms differ, it has 55% on Ga1 (mostly s), 12% on C1 (mostly p), 6% on Si1 (mostly p) and 6% on O7 (mostly p), and 0% on the half of the atoms that is furthest from the defect.", "bonds_and_near_distances_that_change_most_Å_from_+2_to_+1": ["Si1–O6 1.782 → 3.140", "Si1–Ga1 3.324 → 2.297", "Si3–O6 1.780 → 1.619", "Si2–O6 1.775 → 1.618", "C1–Ga1 2.056 → 1.965", "Si4–O8 1.626 → 1.595"], "columns": "atom | place at x = 0, in Å from the defect's middle | move to x = 1, in Å | moments at x = 0 and 1, in μB", "nearest_atoms": ["Si1 | -1.45 1.26 -1.62 | 0.63 -0.56 0.60 | 0.03 0.00", "C1 | 0.89 -1.18 1.89 | -0.02 -0.02 0.10 | 0.14 0.00", "Ga1 | 0.76 -0.70 -0.10 | -0.31 -0.15 0.21 | 0.56 0.00", "O1 | 0.07 -1.75 2.67 | 0.04 -0.01 0.17 | 0.03 0.00", "O2 | 2.13 -1.23 2.14 | -0.01 0.09 0.04 | 0.01 0.00", "O3 | -1.77 1.90 -0.22 | 0.19 -0.14 0.11 | 0.01 0.00", "O4 | -1.78 -0.29 -1.64 | -0.09 -0.03 -0.06 | 0.03 0.00", "O5 | 0.07 1.44 -2.10 | 0.13 -0.10 0.02 | 0.04 0.00", "O6 | -2.35 2.21 -2.83 | -0.15 0.14 -0.26 | 0.00 0.00", "O7 | 0.95 -2.47 -0.32 | -0.03 -0.04 0.05 | 0.07 0.00", "Si2 | -4.03 2.62 -2.40 | 0.04 -0.01 -0.11 | 0.00 0.00", "Si3 | -1.52 2.86 -4.26 | -0.04 0.03 -0.03 | 0.00 0.00", "Si4 | -3.17 4.79 -5.97 | 0.06 0.05 -0.06 | 0.00 0.00", "O8 | -2.41 4.08 -4.71 | 0.19 0.15 -0.14 | 0.00 0.00"]}, "curves_in_HSE06": {"columns": "x | Q in u½Å | the cell's energy in eV above its own minimum, of C_O–Ga_Si(+2) | of C_O–Ga_Si(+1). Brackets mark a point that the curve leaves out, as one charge's electrons are changing their state there or before it, and a dash one that wasn't obtained.", "points": ["-0.28 | -2.16 | 2.673 | 5.341", "-0.23 | -1.72 | 1.457 | 4.069", "-0.16 | -1.24 | 0.632 | 3.171", "-0.11 | -0.88 | 0.281 | 2.759", "0.00 | 0.00 | 0.000 | 2.296", "0.11 | 0.85 | 0.152 | 2.217", "0.22 | 1.70 | 0.461 | 2.228", "0.33 | 2.55 | 0.778 | 2.167", "0.44 | 3.40 | 1.013 | 1.950", "0.56 | 4.25 | 1.140 | 1.566", "0.67 | 5.10 | 1.187 | 1.069", "0.78 | 5.95 | 1.226 | 0.558", "0.89 | 6.80 | 1.345 | 0.160", "1.00 | 7.64 | 1.634 | 0.000", "1.11 | 8.47 | 2.156 | 0.183", "1.19 | 9.11 | 2.787 | 0.621", "1.28 | 9.80 | (3.723) | 1.418", "1.37 | 10.49 | (5.008) | 2.619"]}, "host_crystal": {"primitive_cell_Å": ["4.9192 0.0000 0.0000", "-2.4596 4.2602 0.0000", "0.0000 0.0000 5.4160"], "supercell_matrix": [[-2, 1, 0], [-2, -3, 0], [2, 1, 2]], "nearest_image_Å": 13, "means_over_directions_in_r²SCAN": {"optical_permittivity": 2.4, "static_permittivity": 4.5, "mean_longitudinal_optical_phonon_meV": 124}, "masses_of_one_band_and_valley_in_HSE06": {"electron": {"density_of_states": 0.49, "harmonic_mean": 0.49}, "hole": {"density_of_states": 4.2, "harmonic_mean": 3.0}}}, "notes_on_the_results": {"notes_with_values_in_HSE06_unless_they_name_another_method": ["In C_O–Ga_Si(+2), Ga has left its site.", "The search for starts, in HSE06 or r²SCAN, met a state well under its own lowest C_O–Ga_Si(+2), at this charge or another, in which the host had rearranged further or another defect had formed. That state wasn't taken as a start.", "In C_O–Ga_Si(+2) an atom has taken another's site.", "When the search's C_O–Ga_Si(+2), which is 0.64 eV above the lowest, was given an electron, it relaxed to a state 2.52 eV above the lowest C_O–Ga_Si(+1).", "In HSE06, DD-r²SCAN, HISS and r²SCAN the charge correction of C_O–Ga_Si(+2) is large or fits poorly, so the level is less sure.", "In HSE06, DD-r²SCAN, HISS and r²SCAN an atom moves by over 0.6 Å, so one straight vibration describes the change only roughly.", "In DD-r²SCAN the level stops moving along the line before it reaches the conduction band. An excited state, which an extended curve may follow, or other motions could still take it there, so this doesn't show that electrons are captured slowly.", "A level that involves a strongly relaxed state can depend on the cell. "]}, "run_times": ["HSE06 relaxation and search for lower electronic states in our DFT code, 4 runs (144 atoms): 17 to 106 s each on one H100.", "HSE06 in our DFT code: both charges' relaxations, the points of both curves, and the searches for lower electronic states (144 atoms): 155 s on one H100.", "HSE06 relaxation of the perfect supercell, and band edges in the primitive cell, in our DFT code (144 atoms): 15 s on one H200.", "HSE06 electron–phonon couplings with the band edges in our DFT code (144 atoms): 111 s on one H100.", "DD-r²SCAN in our DFT code: both charges' relaxations, the points of both curves, and the searches for lower electronic states (144 atoms): 228 s on one H100.", "DD-r²SCAN relaxation of the perfect supercell, and band edges in the primitive cell, in our DFT code (144 atoms): 14 s on one H200.", "HISS in our DFT code: both charges' relaxations, the points of both curves, and the searches for lower electronic states (144 atoms): 229 s on one H100.", "HISS relaxation of the perfect supercell, and band edges in the primitive cell, in our DFT code (144 atoms): 24 s on one H200.", "r²SCAN in our DFT code: both charges' relaxations, the points of both curves, and the searches for lower electronic states (144 atoms): 830 s on 32 vCPUs (AMD EPYC 9755).", "r²SCAN relaxation of the perfect supercell, and band edges in the primitive cell, in our DFT code (144 atoms): 10 s on 32 vCPUs (AMD EPYC)."]}